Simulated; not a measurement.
{"formula": "NiRh2", "space_group": "Immm", "property": "relaxed structure and formation energy", "method": {"name": "r²SCAN", "program": "dft", "known_error": "On magnetic metals in our tests, it missed measured formation enthalpies by 0.08 eV per atom and volumes by 2% on average. Its competing phases and elements may have used any of our builds. Put on one zero, their energies agreed within 0.13 meV per atom in nine of ten, but about one magnetic run in fifty ended in another state."}, "notes": ["A learned potential took the relaxation's first steps, and DFT finished it. No distortion of lower symmetry was looked for, except any that an order of spins or orbitals brings, so the crystal may be unstable against one.", "The hull is built from a list of measured and predicted phases of these elements, in the same method. Most of those were relaxed by a learned potential and then loosely by DFT, which in a few left the potential's cell as it was.", "In our tests the cohesive energies of 22 transition metals missed by 0.4 eV per atom on average, and a compound carries its elements' errors in proportion.", "The states at the Fermi level are averaged over about 0.1 eV.", "The formation energy is relative to ferromagnetic fcc Ni and fcc Rh.", "Our list of phases has no other structure of this formula, so none was compared.", "r²SCAN can give a metal moments that are too large, or that the real one lacks, and can choose the wrong order."], "values": {"formation_energy_eV_per_atom": 0.041, "energy_above_hull_meV_per_atom": 41, "cohesive_energy_eV_per_atom": 5.14, "band_gap_eV": 0.0, "states_at_fermi_level_per_eV_per_atom": 1.39, "unenhanced_sommerfeld_coefficient_mJ_per_K2_per_mol_of_atoms": 3.27, "density_g_per_cm3": 11.4, "volume_Å3_per_atom": 12.84, "magnetic_order": "ferromagnetic", "kind_of_order_is_decided_in_this_method": true, "net_moment_μB_per_formula_unit": 1.69, "dimensions_of_bonding": 3, "is_polar": false, "nearest_neighbours_Å": {"Rh–Rh": 2.6, "Ni–Rh": 2.62}, "neighbours": {"Ni": "10 Rh (8 at 2.62 and 2 at 2.64 Å) and 2 Ni at 2.65 Å [cuboctahedron]", "Rh": "7 Rh (1 at 2.60, 4 at 2.64 and 2 at 2.65 Å) and 5 Ni (4 at 2.62 and 1 at 2.64 Å) [cuboctahedron]"}, "lowest_mixture_of_other_formulas": [{"formula": "Rh", "share_of_atoms": 0.583}, {"formula": "Ni4Rh", "space_group": "I4/m", "share_of_atoms": 0.417, "formation_energy_eV_per_atom": -0.002, "structure_is_from": "Alexandria"}], "energy_above_that_mixture_meV_per_atom": 41}, "structure": {"cell": {"a": 2.654, "b": 3.685, "c": 7.88}, "sites": [["Ni", "2a", 0, 0, 0], ["Rh", "4i", 0, 0, 0.3353]], "relaxed_in": "r²SCAN", "before_relaxation": {"source": "a calculated one, made by putting other elements into a structure from the Materials Project or the Crystallography Open Database and relaxing it with the learned potential PET-OMat", "space_group": "Immm", "cell": {"a": 2.682, "b": 3.678, "c": 7.921}, "sites": [["Ni", "2a", 0, 0, 0], ["Rh", "4i", 0, 0, 0.3358]]}}, "run_times": {"relaxation_and_ground_state": ["The learned potential PET-OMat, first guess at the structure, which DFT may not use (3 atoms): 9 s on 4 vCPUs (Intel Xeon).", "r²SCAN single point (3 atoms, 240 k-points, spin-polarised): 8 s on 4 vCPUs (Intel Xeon).", "r²SCAN relaxation (3 atoms, 960 k-points, spin-polarised, 6 steps): 13 s on 4 vCPUs (AMD EPYC 9R45).", "r²SCAN relaxation (3 atoms, 6,000 k-points, spin-polarised, 5 steps): 25 s on 16 vCPUs (AMD EPYC).", "r²SCAN single point, 14 runs (light settings): from 6 s (3 atoms, 960 k-points) to 26 s (12 atoms, 240 k-points, spin-polarised) on 4 vCPUs (AMD EPYC), summing to 3.2 min.", "r²SCAN single point, 3 runs (spin-polarised): from 27 s (6 atoms, 3,888 k-points) to 53 s (12 atoms, 1,944 k-points) on 16 vCPUs (AMD EPYC), summing to 1.9 min.", "r²SCAN relaxation, 5 runs (spin-polarised): from 12 s (6 atoms, 480 k-points, 6 steps) to 45 s (6 atoms, 3,888 k-points, 4 steps) on 16 vCPUs (AMD EPYC), summing to 2.0 min.", "r²SCAN single point with band energies (3 atoms, 7,776 k-points, bands at 766 k-points, spin-polarised): 21 s on 16 vCPUs (AMD EPYC).", "Together these used 90 vCPU-minutes."]}}